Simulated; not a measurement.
{"formula": "BaTi5O11", "space_group": "P2_1/c", "property": "point defect", "of": {"defect": "Nb on Ti's site", "site": ["Ti", "4e", 0.4764, 0.5095, 0.7314]}, "method": {"name": "DD-RSH-CAM supercell at one k-point, with the atoms relaxed from where r²SCAN left them after a search in PBEsol, and corrected for its size, with r²SCAN's changes of energy in a larger supercell of 272 atoms", "program": "VASP 6.6.1, with our DFT code for the band gap and the permittivities, and pydefect 0.10.1 for the correction", "known_error": "Seventeen donors' levels were 0.19 eV from measured ones on average, but the six deeper than 0.1 eV were 0.4 off and the worst 1.7; those tests had no larger supercell and no relaxation in the hybrid."}, "notes": ["Only the nearest neighbours are listed, so longer bonds may be left out. An element's sites are numbered in the order in which the structure lists them.", "The remaining notes are on the crystal's structure and ground state.", "In a wide-gap oxide of Ti, V, Nb, Ta, Mo or W, the gap in r²SCAN is typically 0 to 15% below the measured edge of absorption, by our tests."], "caution": "Some of these results are doubtful; see the notes after them.", "values": {"host_band_gap_eV": 5.53, "stable_charges": null, "transition_levels": [{"charges": "+1/0", "above_valence_band_eV": null, "below_conduction_band_eV": null}]}, "structure": {"cell": {"a": 7.545, "b": 14.091, "c": 9.939, "beta": 130.28}, "sites": [["Ba", "4e", 0.0344, 0.0823, 0.2346], ["Ti", "4e", 0.0239, 0.661, 0.6559], ["Ti", "4e", 0.2395, 0.1758, 0.6894], ["Ti", "4e", 0.295, 0.6611, 0.0512], ["Ti", "4e", 0.4764, 0.5095, 0.7314], ["Ti", "4e", 0.4906, 0.1743, 0.07], ["O", "4e", 0.0195, 0.6037, 0.84], ["O", "4e", 0.0123, 0.7477, 0.0063], ["O", "4e", 0.2114, 0.5716, 0.6713], ["O", "4e", 0.2346, 0.2394, 0.8709], ["O", "4e", 0.2474, 0.0871, 0.0254], ["O", "4e", 0.2666, 0.7412, 0.8749], ["O", "4e", 0.2809, 0.0833, 0.5835], ["O", "4e", 0.2991, 0.5909, 0.2281], ["O", "4e", 0.4799, 0.2412, 0.2428], ["O", "4e", 0.4988, 0.0979, 0.9119], ["O", "4e", 0.5063, 0.5745, 0.1065]], "relaxed_in": "r²SCAN", "starting_structure": "a measured one from the Crystallography Open Database"}, "ground_state": {"method": "r²SCAN", "program": "our DFT code", "energy_above_hull_meV_per_atom": 1, "magnetic_order": "none"}, "notes_on_the_results": {"notes": ["Charges from +1 to −1 were calculated, in a supercell of 136 atoms whose images lie 9.9 Å apart. There, at one mean-value k-point, away from Γ, VASP relaxed 60 defect structures with PBEsol, and then, with r²SCAN, the best at each charge that the defect held. A relaxation stops, often at its first step in the second functional, once it is predicted to gain under 4 meV more in the first or 8 meV in the second, and that gain is counted. One that runs out of steps may have up to 50 meV left. The size correction (after Kumagai and Oba) uses a static permittivity of 41 to 60 by axis. Each of three sites of Ti had its own search through the charges. The numbers here are for the site Ti4, on which the defect costs least in r²SCAN, to within 0.05 eV, at a charge of 0. Of the five sites that Ti has, only three were calculated.", "VASP then relaxed the perfect cell and two of the defect's structures in DD-RSH-CAM, on the same lattice. The perfect cell's atoms moved by up to 0.11 Å, which gained 0.82 eV, and the defect's structures were given the same moves beforehand. The valence-band top is the perfect cell's highest level, moved by r²SCAN's step from its k-point to the true top. The gap of 5.53 eV is DD-RSH-CAM's by our DFT code on r²SCAN's structure, plus the 0.17 eV by which relaxing widened it at the cell's k-point. DD-RSH-CAM's share of exact exchange falls from 100% at short range to 18% at long range, which is the inverse of the crystal's electronic permittivity, and is half way between at 0.3 Å. Where a band edge is made of d levels whose shell isn't full, DD-RSH-CAM's gap can be far too wide: by 1 to 3 eV in the monoxides from MnO to NiO (Liu et al., 2020, J. Phys.: Condens. Matter 32, 015502). In our tests it is 0.7 eV too wide in TiO₂, whose shell is empty, and in LiCoO₂, whose cobalt has no moment, it is 6.5 eV where HSE06 gives 4.2.", "The study in r²SCAN has these doubts. An electron traps itself beside it by 0.45 eV, and in the perfect crystal by 0.36 eV, so the defect hardly binds it, and the energy and levels at a charge of 0 aren't counted. The hybrid started only from its structures, so a level beside a charge of 0 isn't settled here either.", "With r²SCAN, VASP also relaxed the states that are stable or nearly so in a larger supercell, of 272 atoms whose images lie 15.3 Å apart, and corrected them likewise. That changed their energies by 0.00 eV at +1 and 0.00 eV at 0. DD-RSH-CAM wasn't run in that cell, and its energies at those charges are given the same changes.", "As the Fermi level rises through the gap, the defect's charge seems to go from +1 to 0. (+1/0) isn't settled, and came out 4.11 eV above the valence-band top and 1.42 eV below the conduction-band bottom. No negative state was found to be stable in the gap (but no starting structure put a second electron into the first one's distortion).", "Counting from the valence-band top, the study from r²SCAN's energies, in HSE06's gap of 4.3 eV, has (+1/0) at 3.83 eV. That puts (+1/0) 0.45 eV below HSE06's conduction-band bottom. That study's energy at a charge of 0 isn't plain r²SCAN's, whose self-interaction tends to spread a carrier. The trapped electron's energy is taken from its orbital, as calculated in the same structure without that carrier. Not all of that study's levels are settled.", "At a charge of +1, it has 6 O at 1.90 to 2.09 Å, where Ti had 6 O at 1.85 to 2.08 Å. At a charge of 0, with one unpaired electron and 96% of the atoms' spin on one Ti, it has 6 O at 1.85 to 2.10 Å, where Ti had 6 O at 1.85 to 2.08 Å.", "The defect's own relaxation in DD-RSH-CAM gained 0.01 eV at +1 and 0.29 eV at 0. With self-interaction taken out, the study in r²SCAN traps an electron 0.45 eV from the conduction-band bottom, at a charge of 0. Methods can differ by half an eV or more on such a carrier, even on one structure.", "The following capture's numbers are only for information, and aren't settled, since its level isn't. At a charge of 0 the defect can capture a hole from the valence-band top, which frees 4.11 eV. The atoms then move, by 1.7 amu^½ Å in mass-weighted distance, and give 1.24 eV to phonons, so the emission peaks at 2.87 eV. Of that relaxation, 0.25 eV is the correction for the cell's size, mostly for the ions' polarisation beyond it. The motion and its forces are only those within the cell. By the forces that set off that motion, the phonons' mean energy is 82 meV, and so the Huang–Rhys factor is 15. That makes the band 0.75 eV wide at half its height in the cold, and 0.78 eV at 300 K. The two states' parabolas cross 1.7 eV up, which is the classical barrier to capture without light. Any error in DD-RSH-CAM's gap passes into these energies.", "Where Nb has a partly filled d or f shell, its levels are less sure, since its starting structures and spins come from semilocal functionals, and a hybrid too can misplace such a shell. At a charge of −1 the extra electrons spread widely from each of the search's usual starting structures that settled in PBEsol, whose conduction band lies too low. So four distorted starting structures were relaxed again at a k-point where that band lies 0.13 eV higher. None gave a settled structure with those electrons localised in the gap. A DX centre isn't ruled out.", "The levels on the other sites are only for information, and are from r²SCAN's energies in the first supercell, counted from HSE06's valence-band top. On Ti3 it costs 0.19 eV more in mid-gap, and has (+1/0) at 3.76 eV. On Ti5 it costs 0.38 eV more in mid-gap, and has (+1/0) at 3.79 eV; (0/−1) at 3.84 eV."]}, "run_times": {"this_property": ["Our DFT code, r²SCAN DFPT permittivity and Born charges with their ground state (68 atoms, 12 k-points, further k-points of its own for the field's response): 90 s on 16 vCPUs (AMD EPYC).", "Our DFT code, RPA@r²SCAN dielectric matrix at one q-point with its ground state (68 atoms, 1 k-point, 3,363 empty bands, 100 eV screening cutoff): 3.6 min on 16 vCPUs (AMD EPYC).", "Our DFT code, DD-RSH-CAM single point (68 atoms, 8 k-points): 6.4 min on 32 vCPUs (Intel Xeon).", "Our DFT code, DD-RSH-CAM's screened stand-in single point with band energies (68 atoms, 8 k-points, bands at 4 k-points): 10 min on 32 vCPUs (AMD EPYC).", "Our DFT code, r²SCAN single point (68 atoms, 12 k-points): 27 s on 4 vCPUs (Intel Xeon 6975P-C).", "Our DFT code, HSE06 single point with band energies (68 atoms, 8 k-points, bands at 4 k-points): 9.8 min on 32 vCPUs (Intel Xeon).", "Our DFT code, r²SCAN single point with band energies (68 atoms, 24 k-points, bands at 4 k-points): 56 s on 4 vCPUs (AMD EPYC 9R45).", "Our DFT code, r²SCAN DFPT Γ-point phonons, permittivity and Born charges with their ground state (68 atoms, 12 k-points, further k-points of its own for the field's response): 8.8 min on 16 vCPUs (AMD EPYC).", "pydefect, finite-size charge corrections, 86 runs: 2 to 11 s each on 4 vCPUs, summing to 4.9 min.", "Its runs, timed or not, include those on the perfect crystal, and the semilocal search for the defect's structures."]}}